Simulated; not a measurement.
{"formula": "LaRh2Bi", "space_group": "Pnma", "property": "electric field gradients and quadrupole couplings", "method": {"name": "r²SCAN", "program": "dft", "known_error": "In our tests on 74 crystals, 83 quadrupole couplings of various elements lay typically 10% from the measured ones, and within 25% four times in five, though small ones can be far off."}, "notes": ["The gradients are for atoms at rest. Vzz is the tensor's principal value of largest size. A coupling is the size of eQVzz/h, for the isotope's tabulated quadrupole moment Q (Stone, IAEA, INDC(NDS)-0833, 2021, and for Bi arXiv:2503.19488). A site's number counts its element's sites in the structure's order. The gradients are calculated with harder PAW data than usual, which can change the gradients at elements other than Bi by about a tenth.", "Spin–orbit coupling is left out, which can move the gradients at and beside Bi. In our tests it moved some heavy elements' by next to nothing, and Bi's in Bi₂Se₃ by over half."], "caution": "Some of these results are doubtful; see the notes after them.", "values": {"sites": {"La": {"Vzz_1e21_V_per_m2": 4.39, "asymmetry": 0.7, "isotope": "139La", "quadrupole_coupling_size_MHz": 21.8, "highest_NQR_line_MHz": 4.44}, "Rh1": {"Vzz_1e21_V_per_m2": 3.37, "asymmetry": 0.2}, "Rh2": {"Vzz_1e21_V_per_m2": -4.69, "asymmetry": 0.64}, "Bi": {"Vzz_1e21_V_per_m2": 22.3, "asymmetry": 0.34, "Vzz_axis": "at 78° to its shortest bond (to Rh)", "isotope": "209Bi", "quadrupole_coupling_size_MHz": 228, "highest_NQR_line_MHz": 37.6}}}, "structure": {"cell": {"a": 7.101, "b": 4.653, "c": 10.477}, "sites": [["La", "4c", 0.2106, 0.25, 0.1527], ["Rh", "4c", 0.0453, 0.25, 0.9108], ["Rh", "4c", 0.2277, 0.25, 0.4456], ["Bi", "4c", 0.4433, 0.25, 0.8633]], "relaxed_in": "r²SCAN", "starting_structure": "a calculated one from the Alexandria database"}, "ground_state": {"method": "r²SCAN", "program": "dft", "energy_above_hull_meV_per_atom": 98, "magnetic_order": "none"}, "notes_on_the_results": {"notes": ["By Löwdin's projections, Bi's p orbital along the axis of Vzz holds 1.05 electrons, and the two across it 1.12 each on average. These counts move charge from anions to cations, so they compare only between sites with like neighbours, and to about 0.03 electron. In our tests an imbalance of under 0.2 electron followed the gradient poorly.", "At La, Rh1 and Rh2, a coarser mesh of k-points may change the gradient by up to a quarter, or by 0.04 × 10²¹ V/m² where it is small."]}, "run_times": {"this_property": ["r²SCAN single point with electric field gradients, 2 runs (16 atoms, 800 eV cutoff): 36 s (280 k-points) and 2.2 min (550 k-points) on 16 vCPUs.", "r²SCAN single point (16 atoms, 280 k-points): 38 s on 16 vCPUs (Intel Xeon).", "Together these used 56 vCPU-minutes."]}}